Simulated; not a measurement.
{"formula": "MnV2O4", "space_group": "Fd-3m", "property": "relaxed structure and ground state", "method": {"name": "r²SCAN+rVV10", "program": "dft", "in_general": "The crystal is relaxed with density functional theory in a plane-wave PAW code, using r²SCAN+rVV10, with spin. That is r²SCAN, a meta-GGA functional, with the nonlocal rVV10 term for dispersion forces. DFT starts from a learned potential's guess (PET-MAD or PET-OMat) where that lies near the starting structure, and from the starting structure too where the guess goes far. A few collinear magnetic orders are tried wherever a moment survives, and the relaxation keeps the starting symmetry unless such an order lowers it. All this is at 0 K, for perfectly ordered crystals, without zero-point energy, spin–orbit coupling or a Hubbard U."}, "caution": "Some of these results are doubtful; see the notes after them.", "structure": {"origin_choice": 2, "cell": {"a": 8.444}, "sites": [["Mn", "8a", 0.125, 0.125, 0.125], ["V", "16d", 0.5, 0.5, 0.5], ["O", "32e", 0.2617, 0.2617, 0.2617]], "relaxed_in": "r²SCAN+rVV10", "starting_structure": "a measured one from the Crystallography Open Database", "before_relaxation": {"space_group": "Fd-3m", "origin_choice": 2, "cell": {"a": 8.52}, "sites": [["Mn", "8a", 0.125, 0.125, 0.125], ["V", "16d", 0.5, 0.5, 0.5], ["O", "32e", 0.2633, 0.2633, 0.2633]]}}, "values": {"volume_Å3_per_atom": 10.75, "density_g_per_cm3": 4.87, "formation_energy_eV_per_atom": -2.516, "cohesive_energy_eV_per_atom": 6.05, "band_gap_eV": 0.19, "least_direct_gap_eV": 0.52, "magnetic_order": "ferrimagnetic", "net_spin_moment_μB_per_formula_unit": 3.0, "largest_atomic_spin_moment_μB": 3.86}, "measured": ["Measured at an unlisted temperature: a = 8.520 Å (Comptes Rendus Hebdomadaires des Seances de l'Academie des Sciences 255, 2244, 1962; COD 9014940). The relaxed volume is 2.6% smaller. In the measured cell, the relaxed fractional coordinates put every atom within 0.03 Å of its measured place."], "notes_on_the_results": {"notes": ["Relaxed MnV₂O₄: space group Fd-3m, 14 atoms in the primitive cell, 10.75 Å³ per atom, 4.87 g/cm³", "Neighbours: Mn has 4 O at 2.00 Å [MnO₄ tetrahedron]. V has 6 O at 2.02 Å [VO₆ octahedron, angles 84 to 96°]. O has 1 Mn at 2.00 Å and 3 V at 2.02 Å. The shortest V–V distance is 2.99 Å, Mn–V 3.50 Å and Mn–Mn 3.66 Å.", "Formation energy: −2.516 eV per atom, from antiferromagnetic δ-Mn (space group Im-3m, lower in r²SCAN+rVV10 than its usual form), bcc V (space group Im-3m) and O₂ molecules.", "Magnetism: undecided, since the states that were compared may fill their orbitals differently. The results here are for the one that ends lowest, which is ferrimagnetic, with a net moment of 3.00 μB per formula unit (μ₀M = 0.465 T). Spins are opposed in half of the V–V pairs at 2.99 Å and in 3/4 of the Mn–V pairs at 3.50 Å. The moments within atomic spheres, whose radii are about 0.4 of each atom's shortest bond and so grow with it, are Mn 3.86; V 1.51 and −1.41; O 0.05 and 0.02 μB.", "This is the lowest state found from 11 collinear starts. On the structure relaxed from parallel spins, rougher runs with fewer k-points give the states these energies in meV per Mn or V atom, by the share of pairs that are opposed: this order (half of V–V at 2.99 Å and 3/4 of Mn–V at 3.51 Å), −63; Mn opposed to V (none of V–V at 2.99 Å and all of Mn–V at 3.51 Å), −52; 7/12 of V–V at 2.99 Å and 3/8 of Mn–V at 3.51 Å, −47; parallel, 0. With each relaxed and with the full k-points, this state lies 67 meV per Mn or V atom below parallel spins. The list leaves out further states, from −29 up.", "This order drops a symmetry axis through the V ions, whose partly filled d level can then take a filling of its orbitals that parallel spins may have missed. So its difference from parallel spins may not be a coupling of the spins and isn't counted as one, and the order is in doubt.", "This order strains the crystal by up to 0.5% and shifts atoms by up to 0.02 Å, which is averaged out in the structure above. Before that averaging, Mn has 4 O (3 at 1.99 and 1 at 2.03 Å).", "Band gap (r²SCAN+rVV10): 0.19 eV, indirect, from L to a point near k = (0.77, 0.53, 0.15). Both edges belong to the minority spin. The least direct gap within one spin is 0.52 eV, at a point near k = (0.93, 0.48, 0.04). Here k is in the reciprocal axes of the conventional cell."], "on_the_method": {"caveats": ["This order drops a symmetry axis through the V ions, whose partly filled d level can then take a filling of its orbitals that parallel spins may have missed. So its difference from parallel spins may not be a coupling of the spins and isn't counted as one, and the order is in doubt."]}}, "run_times": {"this_calculation": ["r²SCAN+rVV10 single point, 6 runs (14 atoms, spin-polarised): from 8 s (4×4×4 k-mesh) to 15 s (5×5×5 k-mesh, light settings) on 4 vCPUs (Intel Xeon), summing to 57 s.", "r²SCAN+rVV10 single point, 5 runs (spin-polarised): from 6 s (14 atoms, 9×9×9 k-mesh) to 78 s (28 atoms, 432 k-points) on 16 vCPUs, summing to 2.0 min.", "r²SCAN+rVV10 relaxation, 4 runs (spin-polarised): from 6 s (14 atoms, 6×6×6 k-mesh, 5 steps) to 37 s (28 atoms, 64 k-points, 8 steps) on 16 vCPUs, summing to 68 s.", "r²SCAN+rVV10 single point, 5 runs (14 atoms, 5×5×5 k-mesh, spin-polarised, light settings): 16 to 55 s each on 4 vCPUs, summing to 3.0 min.", "r²SCAN+rVV10 single point, 2 runs (28 atoms, 64 k-points, spin-polarised, light settings): 35 to 36 s each on 16 vCPUs (Intel Xeon).", "r²SCAN+rVV10 single point with band energies, 3 runs (14 atoms, 864 k-points, spin-polarised): from 11 s (bands at 11 k-points) to 20 s (bands at 48 k-points) on 16 vCPUs, summing to 49 s.", "Together these used 98 vCPU-minutes."]}}